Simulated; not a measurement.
{"formula": "MnIn2F4", "space_group": "I4/mmm", "property": "refractive index and optical absorption", "method": {"name": "r²SCAN+U by independent particles, moved to HSE06's gap, without excitons, local fields, phonons or spin–orbit coupling", "program": "dft", "known_error": "We have no test on magnets, and in our tests on 54 other crystals with direct gaps over 1.2 eV, it missed the refractive index measured below the gap by 3% on average."}, "notes": ["In a magnet one shift for all transitions is crude, and those within an ion's own shell, which colour many such crystals, are missing.", "Spin–orbit coupling, which is left out, may change the gap and this spectrum.", "The onsets share the error of HSE06's gap. We have no test on such magnets, and in our tests on 44 magnetic insulators of 3d metals HSE06 missed the measured gap by 0.7 eV on average.", "The remaining notes are on the crystal's structure and ground state.", "In our tests on five chlorides and bromides, the gap in r²SCAN with a U was up to 1.5 eV too narrow. We have tested no fluoride, whose gap may be several eV too narrow.", "r²SCAN+U can choose the wrong magnetic order, or give one to a crystal that really has none."], "caution": "Some of these results are doubtful; see the notes after them.", "values": {"refractive_index_at_long_wavelengths": 1.99, "electronic_permittivity": 3.97, "refractive_index_at_589_nm": 2.1, "refractive_index_at_589_nm_by_polarisation": {"across c": 2.1, "along c": 2.09}, "birefringence_at_long_wavelengths": 0.007, "birefringence_at_589_nm": 0.015, "abbe_number": 12, "onset_of_direct_absorption_at_1_per_μm_eV": 3.21, "onset_above_band_gap_eV": 0.1, "onset_of_direct_absorption_at_10_per_μm_eV": 3.87, "direct_absorption_at_589_nm_per_μm": 0, "efficiency_of_an_ideal_solar_cell_0.5_μm_thick_by_direct_absorption_percent": 2.5}, "structure": {"cell": {"a": 4.216, "c": 13.599}, "sites": [["Mn", "2a", 0, 0, 0], ["In", "4e", 0, 0, 0.3468], ["F", "4c", 0, 0.5, 0], ["F", "4e", 0, 0, 0.1556]], "relaxed_in": "r²SCAN+U (U = 1.7 eV on Mn)", "starting_structure": "a calculated one from the Alexandria database"}, "ground_state": {"method": "r²SCAN+U", "program": "dft", "energy_above_hull_meV_per_atom": 126, "magnetic_order": "antiferromagnetic"}, "notes_on_the_results": {"notes": ["Every transition is moved up by 0.78 eV, which makes the least direct gap 3.18 eV, as in HSE06. The band gap in HSE06 is 3.11 eV, and without phonons nothing is absorbed between the two.", "The transition across r²SCAN+U's least direct gap is weak: its Kane energy 2|p|²/m is 0.32 eV, as a mean over polarisations (0.48 across c and 0.00 along c). The first transition at that point whose mean Kane energy is 1 eV or more lies 0.64 eV higher.", "Some polarisation reaches 1 per μm at 3.18 eV, and at 3.31 eV all of them do, a spread of 0.14 eV. By axis, it is first reached at 3.19 eV across c and 3.31 eV along c.", "Up to 10 eV, the mean ε₂, smoothed by 0.1 eV, has peaks of 7.2 at 5.0 eV and 4.1 at 7.7 eV.", "Sunlight (AM1.5G) offers 1.3 mA/cm² above the band gap of 3.11 eV, of which a film 500 nm thick on a mirror, with no reflection at its front, absorbs 1.0 by direct transitions. With only the radiative loss of a perfect absorber with that gap, a film's efficiency would be 2.5%.", "The order of its spins splits polarisations that the given structure makes alike, so the spread of the onsets is unsure, and the birefringence may owe something to that order."]}, "run_times": {"this_property": ["HSE06 single point with band energies (14 atoms, 36 k-points, bands at 4 k-points, spin-polarised): 32 s on 16 vCPUs (AMD EPYC).", "r²SCAN+U single point with independent-particle optics (14 atoms, 200 k-points, 100-point k-mesh for the optics, 128 bands, k·p interpolation between the k-points, spin-polarised): 36 s on 16 vCPUs (AMD EPYC).", "r²SCAN+U single point with independent-particle optics (14 atoms, 200 k-points, 1 k-point for the optics, 32 empty bands, spin-polarised): 27 s on 16 vCPUs (AMD EPYC).", "Together these used 25 vCPU-minutes."]}}